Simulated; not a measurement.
{"formula": "Ba2IrF8", "space_group": "C2/m", "property": "infrared spectrum", "method": {"name": "r²SCAN, from the harmonic vibrations at Γ and the Born charges, with those charges from Berry phases, and with the electronic permittivity in HSE06", "program": "dft", "known_error": "In our tests of r²SCAN on 200 measured infrared and Raman lines of 41 crystals, half of the frequencies were within 1.6% and nine in ten within 7%, soft ones worst, but no intensity was compared with a measurement; none of those tests was on a magnet."}, "notes": ["In our tests HSE06's electronic permittivity was 5% below the measured one in MnO, and 7 to 25% below PBEsol+U's in four oxides.", "By symmetry, the optical modes are 9Ag + 6Bg, seen in Raman spectra alone; and 6Au + 9Bu, seen in infrared spectra alone.", "Only a few kinds of bond are examined in naming a mode's motion, so it may also stretch others.", "The magnetic order has less symmetry than the atoms, and the modes are averaged over its domains, so any splitting that it causes is left out.", "The lines are at their harmonic, transverse frequencies, and a negative one is imaginary. Stability away from Γ wasn't calculated. Intensities are areas, averaged over directions and for a mole of the formula as it's written. A relative one has the largest as 100, and is null where symmetry forbids the line. Brackets give the direction of the field that is absorbed. Only the main shares of the kinetic energy are given.", "The values leave out spin–orbit coupling.", "The remaining notes are on the crystal's structure and ground state.", "The magnetic orders were compared without spin–orbit coupling, which is strong on Ir, and can change which is lowest.", "r²SCAN can choose the wrong magnetic order, or give one to a crystal that really has none."], "caution": "Some of these results are doubtful; see the notes after them.", "values": {"infrared_active_lines": 15, "strongest_line_cm-1": null, "as_calculated_for_the_unstable_structure": {"strongest_line_cm-1": 594, "its_intensity_km_per_mol": 541, "total_intensity_km_per_mol": 2610, "highest_polar_longitudinal_frequency_cm-1": 649, "lines": [{"frequency_cm-1": -525, "symmetry": "Bg", "relative_intensity": null, "raman_active": true, "kinetic_energy": "F 97%", "motion": "stretches Ir–F antisymmetrically"}, {"frequency_cm-1": 67, "symmetry": "Bg", "relative_intensity": null, "raman_active": true, "kinetic_energy": "F 90%", "motion": "turns IrF₆ groups"}, {"frequency_cm-1": 70, "symmetry": "Bu (⊥ b)", "relative_intensity": 6, "raman_active": false, "kinetic_energy": "Ba 43%, Ir 30%, F 26%"}, {"frequency_cm-1": 77, "symmetry": "Bg", "relative_intensity": null, "raman_active": true, "kinetic_energy": "F 94%"}, {"frequency_cm-1": 80, "symmetry": "Ag", "relative_intensity": null, "raman_active": true, "kinetic_energy": "Ba 79%, F 21%"}, {"frequency_cm-1": 94, "symmetry": "Au (∥ b)", "relative_intensity": 5, "raman_active": false, "kinetic_energy": "F 37%, Ba 32%, Ir 31%"}, {"frequency_cm-1": 103, "symmetry": "Ag", "relative_intensity": null, "raman_active": true, "kinetic_energy": "F 81%, Ba 19%", "motion": "turns IrF₆ groups"}, {"frequency_cm-1": 109, "symmetry": "Bu (⊥ b)", "relative_intensity": 15, "raman_active": false, "kinetic_energy": "Ba 46%, Ir 33%, F 21%"}, {"frequency_cm-1": 121, "symmetry": "Au (∥ b)", "relative_intensity": 27, "raman_active": false, "kinetic_energy": "F 80%, Ba 20%"}, {"frequency_cm-1": 131, "symmetry": "Bg", "relative_intensity": null, "raman_active": true, "kinetic_energy": "Ba 80%, F 20%"}, {"frequency_cm-1": 137, "symmetry": "Ag", "relative_intensity": null, "raman_active": true, "kinetic_energy": "Ba 93%"}, {"frequency_cm-1": 161, "symmetry": "Bg", "relative_intensity": null, "raman_active": true, "kinetic_energy": "F 99%", "motion": "turns IrF₆ groups"}, {"frequency_cm-1": 185, "symmetry": "Bg", "relative_intensity": null, "raman_active": true, "kinetic_energy": "F 100%", "motion": "bends IrF₆ groups"}, {"frequency_cm-1": 194, "symmetry": "Au (∥ b)", "relative_intensity": 0, "raman_active": false, "kinetic_energy": "F 84%", "motion": "bends IrF₆ groups"}, {"frequency_cm-1": 214, "symmetry": "Ag", "relative_intensity": null, "raman_active": true, "kinetic_energy": "F 99%", "motion": "bends IrF₆ groups"}, {"frequency_cm-1": 217, "symmetry": "Au (∥ b)", "relative_intensity": 0, "raman_active": false, "kinetic_energy": "F 100%", "motion": "bends IrF₆ groups"}, {"frequency_cm-1": 220, "symmetry": "Ag", "relative_intensity": null, "raman_active": true, "kinetic_energy": "F 100%", "motion": "bends IrF₆ groups"}, {"frequency_cm-1": 239, "symmetry": "Bu (⊥ b)", "relative_intensity": 35, "raman_active": false, "kinetic_energy": "F 84%", "motion": "bends IrF₆ groups"}, {"frequency_cm-1": 244, "symmetry": "Bu (⊥ b)", "relative_intensity": 45, "raman_active": false, "kinetic_energy": "F 85%"}, {"frequency_cm-1": 250, "symmetry": "Ag", "relative_intensity": null, "raman_active": true, "kinetic_energy": "F 98%"}, {"frequency_cm-1": 251, "symmetry": "Bu (⊥ b)", "relative_intensity": 56, "raman_active": false, "kinetic_energy": "F 86%"}, {"frequency_cm-1": 261, "symmetry": "Au (∥ b)", "relative_intensity": 2, "raman_active": false, "kinetic_energy": "F 94%", "motion": "bends IrF₆ groups"}, {"frequency_cm-1": 267, "symmetry": "Bu (⊥ b)", "relative_intensity": 3, "raman_active": false, "kinetic_energy": "F 96%", "motion": "bends IrF₆ groups"}, {"frequency_cm-1": 280, "symmetry": "Ag", "relative_intensity": null, "raman_active": true, "kinetic_energy": "F 95%"}, {"frequency_cm-1": 307, "symmetry": "Bu (⊥ b)", "relative_intensity": 5, "raman_active": false, "kinetic_energy": "F 90%", "motion": "bends IrF₆ groups"}, {"frequency_cm-1": 511, "symmetry": "Au (∥ b)", "relative_intensity": 91, "raman_active": false, "kinetic_energy": "F 81%, Ir 19%", "motion": "stretches Ir–F antisymmetrically"}, {"frequency_cm-1": 511, "symmetry": "Bu (⊥ b)", "relative_intensity": 92, "raman_active": false, "kinetic_energy": "F 79%, Ir 21%", "motion": "stretches Ir–F antisymmetrically"}, {"frequency_cm-1": 554, "symmetry": "Ag", "relative_intensity": null, "raman_active": true, "kinetic_energy": "F 100%", "motion": "stretches Ir–F"}, {"frequency_cm-1": 594, "symmetry": "Bu (⊥ b)", "relative_intensity": 100, "raman_active": false, "kinetic_energy": "F 83%, Ir 17%", "motion": "stretches Ir–F antisymmetrically"}, {"frequency_cm-1": 631, "symmetry": "Ag", "relative_intensity": null, "raman_active": true, "kinetic_energy": "F 100%", "motion": "stretches Ir–F"}]}}, "structure": {"cell": {"a": 10.709, "b": 8.011, "c": 4.929, "beta": 109.76}, "sites": [["Ba", "4i", 0.3355, 0, 0.6393], ["Ir", "2a", 0, 0, 0], ["F", "4i", 0.1099, 0, 0.765], ["F", "4i", 0.411, 0, 0.1932], ["F", "8j", 0.1195, 0.1693, 0.2427]], "relaxed_in": "r²SCAN", "starting_structure": "a calculated one from the Alexandria database"}, "ground_state": {"method": "r²SCAN", "program": "dft", "energy_above_hull_meV_per_atom": 49, "magnetic_order": "antiferromagnetic"}, "notes_on_the_results": {"notes": ["The second strongest line, at 511 cm⁻¹, is 92% as strong as the strongest, so a small error could make them change places. No line or strength counts as a value, since the structure is unstable.", "The Born charges, as means over directions and each element's atoms, are 2.73 for Ba, 3.44 for Ir and −1.11 for F. A line's dipole needn't follow from the mean Born charges, since their principal values run from −2.20 to −0.42 for F.", "An imaginary frequency means that in r²SCAN the crystal would distort along that vibration. Moving the atoms along the vibration at 525i cm⁻¹ would lower the space group to P-1.", "The remaining notes are on the crystal's structure and ground state.", "Without a U, the gap in r²SCAN of a compound with moments on an open d shell can be several times too narrow."]}, "run_times": {"this_property": ["r²SCAN finite-difference Γ-point phonons with their ground state (22 atoms, 112 k-points, spin-polarised): 26 min on 16 vCPUs (Intel Xeon).", "r²SCAN single point with Berry-phase polarisation, 34 runs (22 atoms, 144 k-points, spin-polarised): 42 s to 7.3 min each on 16 vCPUs, summing to 85 min.", "HSE06 single point (22 atoms, 36 k-points, spin-polarised): 2.1 min on 16 vCPUs (Intel Xeon).", "HSE06 DFPT permittivity and Born charges with their ground state (22 atoms, 36 k-points, further k-points of its own for the field's response, spin-polarised): 20 min on 32 vCPUs (Intel Xeon).", "Together these used 41 vCPU-hours."]}}